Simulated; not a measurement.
{"formula": "Ni8Ir2Ge", "space_group": "C2/m", "property": "Bader charges", "method": {"name": "r²SCAN, with Bader's analysis of the density", "program": "our DFT code", "known_error": "In our tests on over 100 crystals, our DFT code's and VASP's mean charges of an element differed by 0.01 e in the median, and by about 0.3 e at most, in perchlorates, where our DFT code's match a calculation with all the electrons."}, "notes": ["Sites are numbered by element in the order of the structure's list, and are given only where an element's atoms differ by 0.05 e or more.", "A Bader charge is not an oxidation state: in a salt it's usually smaller, and in an alloy it also counts how the atoms share the space.", "Our own script averages the atoms' charges, and gives any maximum of the density on a bond between two like atoms of a non-metal or metalloid to those atoms.", "Electrons between the atoms, as in an electride, count as an atom's unless the density has a maximum there.", "The values leave out spin–orbit coupling.", "The remaining notes are on the crystal's structure and ground state.", "r²SCAN can give a metal moments that are too large, or that the real one lacks, and can choose the wrong order."], "values": {"mean_charges_e": {"Ni": 0.08, "Ir": -0.39, "Ge": 0.17}, "charges_of_unlike_sites_e": {"Ni1": 0.11, "Ni2": 0.11, "Ni3": 0.07, "Ni4": 0.03}, "mean_basin_volumes_Å3": {"Ni": 10.3, "Ir": 15.5, "Ge": 12.7}}, "structure": {"cell": {"a": 12.872, "b": 3.584, "c": 5.687, "beta": 105.86}, "sites": [["Ni", "4i", 0.0877, 0, 0.4497], ["Ni", "4i", 0.1808, 0, 0.9145], ["Ni", "4i", 0.3672, 0, 0.8221], ["Ni", "4i", 0.4548, 0, 0.2744], ["Ir", "4i", 0.2763, 0, 0.3603], ["Ge", "2a", 0, 0, 0]], "relaxed_in": "r²SCAN", "starting_structure": "a calculated one from the Alexandria database"}, "ground_state": {"method": "r²SCAN", "program": "our DFT code", "energy_above_hull_meV_per_atom": 40, "magnetic_order": "ferromagnetic"}, "run_times": {"this_property": ["Our DFT code, r²SCAN single point with Bader charges (11 atoms, 864 k-points, spin-polarised): 2.2 min on 16 vCPUs (AMD EPYC)."]}}